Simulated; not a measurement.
{"title": "Solution and diffusion of N in amorphous Ta₅₀N₃₂O₁₈", "host": "amorphous Ta₅₀N₃₂O₁₈", "guest": "N", "method": "Plane-wave PAW DFT in VASP 6.6.1, as means over periodic cells of 100 to 120 atoms that learned potentials quenched. The learned potential PET-MAD-S 1.6 mapped the guest's sites and hops. r²SCAN chose among them, and relaxed the lowest site and the highest saddle. PBEsol and RPBE are single points on those structures, scaled to their own volumes of the host, and may themselves prefer others. The searches, relaxations and vibrations used 400 eV, the k-point (¼, ¼, ¼), Gaussian smearing of 0.15 eV and, for most elements, cheaper PAW files. The final single points used 500 eV, a shifted 2×2×2 mesh and smearing of 0.1 eV, extrapolated to none, with the files N_GW_new, O_GW_new, Ta_pv. Atoms were moved without spin. r²SCAN's final run was repeated from starting moments for the glass alone, and for another structure if that or a rough test of its own gained over 0.01 eV. The lower counts, and the other methods have no spin. r²SCAN favours moments, so a few μB in a cell needn't mean that the real glass is magnetic. The potential's own forces on the glass alone were subtracted from it, and we added weak springs against the glass's rearrangements, which it puts too low. Sites and tops were ranked by DFT's single points, less the potential's estimate of their further relaxation, and it also chose the steps of DFT's relaxations. The highest saddle was converged on DFT's forces, has a negative curvature along its mode, and was relaxed to both sides. The energies of the other sites and tops are r²SCAN's single points at structures that the potential relaxed, and so are too high, and can lie over the converged saddle. The chain's neighbours and jumps are all the potential's, and its sample of places is spread evenly over the potential's ranking.", "lab_check": "This sort of case hasn't been checked against measurements. For H in metallic glasses, the same calculation mostly gave barriers that were too high, by 30 to 80%, and too low a D.", "known_errors": "Six cells with H, O or F were repeated in r²SCAN in four ways: on a 3×3×3 mesh, at 600 eV with more exact PAW files, relaxed on the final settings, and in a second program (our DFT code). The activation energy of diffusion moved by at most 0.08 eV or 6%, and the solution energy by at most 0.03 eV or 14% for H, and 0.11 eV or 3% for O and F. The search can err by more. A harder map, from another seed, changed neither energy in three cells with H. In six with O or F it left the solution energy alone, and changed the activation energy by −7 to +3%, or once by −13% through a fall of the glass's own. In three with Cl it moved the solution energy by −0.9 to +0.2 eV (up to 70%), and the activation energy by −8 to +39%. Relaxing four more sites in DFT gave a lower total energy in 2 of 12 cells with O or F, by 8 and 24% of the activation energy, perhaps through falls of the glass's own. No other guest had these tests. They came before a further search, with the guest in each host atom's place, which a cell names if it had it. Between the cells of one glass, the activation energy of diffusion has a standard deviation of about 15%. The solution energy's is 0.06 eV for H in alloys and 0.2 eV in nitrides and carbides (of a typical 0.4 eV), 0.2 to 0.3 eV for N, O and F (about 10%), 0.3 to 0.4 eV for B, C and Cl (35 to 50%), and 0.2, 0.45 and 0.7 eV for He, S and Ar (about 20%). Br's is 0.7 eV, as large as its typical value. A smaller difference between two hosts may be chance.", "the_host": {"cells": "3 periodic cells with no surface, chosen from four or five for a low energy and no strong Bragg peak, though so small a cell can be partly ordered or demixed. Learned potentials quenched them from the melt (NEP89, under 1 GPa, at about 100 and 600 K/ps; PET-MAD-S 1.6 at about 300 K/ps), with springs to keep hot anions from pairing. The learned PET-MAD-S 1.6 annealed each briefly and kept whichever of 410 or more local disturbances, swaps of unlike atoms among them, lowered it, and r²SCAN relaxed it to about zero stress, in our DFT code, which also gave its density and modulus. Such a glass can still settle further, and a deposited film can be more porous, less pure or crystalline.", "atoms_in_a_cell": {"N": 36, "O": 20, "Ta": 56}, "density_g_cm3": 13.16, "rough_bulk_modulus_GPa": 230.0}, "definitions": "The guest is one added, neutral atom in a cell of fixed size. No atom is taken out, so a slow reaction with the film could end lower. Its solution energy is that of the lowest site found, over the glass and one atom's share of N₂ gas, in the same method. The activation energy of permeation is that of the highest saddle on the lowest chain of hops found that repeats without end, in whichever direction is easiest, from the same zero, and can be negative. That of diffusion is the difference of the two. Both are for a dilute guest that has found the lowest site, with no pores, surfaces or other guests, and none of the three includes vibrations. A chain restores the glass once in each period, so any easier way that leaves it changed, as by trading places with its atoms, is missed. Sites at which the potential shows that the glass has had a fall of its own aren't used. Where DFT still finds that the glass's moves at the site or the saddle lower it without the guest, that energy counts from the lower glass. The guest's own damage can hide such a fall, and none is taken out of the total energies of the chain and the other places. Vibrations are the guest's own, harmonic, with the host held, and at the saddle the two highest count. All three can be real there, since the unstable mode also moves the host. A zero-point term is to be added to its energy. D can be off by several orders of magnitude, and by most when cold. It's the chain's mean squared jump times the quantum harmonic rate from the lowest site over the highest saddle, with no tunnelling, no other sites filled and no other saddles. Its mean over the cells is geometric. A partial volume comes from the rise in pressure and the host's rough bulk modulus, and so does the estimated change at a relaxed volume, which isn't included in any value. Neighbours are at most 15% farther than the nearest atom, or 28% once each distance is divided by the sum of the two covalent radii. atoms_near gives the x, y and z from the guest, in Å, of the atoms within 3.4 Å. Charges are Bader's.", "means_over_the_cells": {"solution_energy_eV": {"r²SCAN": -2.39, "PBEsol": -2.35, "RPBE": -1.77}, "activation_energy_of_permeation_eV": {"r²SCAN": 0.29, "PBEsol": 0.12, "RPBE": 0.69}, "activation_energy_of_diffusion_eV": {"r²SCAN": 2.69, "PBEsol": 2.47, "RPBE": 2.46}, "zero-point_terms_eV": {"r²SCAN": {"solution_energy": 0.02, "activation_energy_of_permeation": 0.01, "activation_energy_of_diffusion": -0.01}}, "log10_of_D_in_m²_per_s": {"25 °C": {"r²SCAN": -52.1, "PBEsol": -48.4, "RPBE": -48.3, "spread": 3.8}, "100 °C": {"r²SCAN": -42.9, "PBEsol": -40.0, "RPBE": -39.9, "spread": 3.0}, "400 °C": {"r²SCAN": -26.7, "PBEsol": -25.1, "RPBE": -25.1, "spread": 1.7}}, "log10_of_the_ideal_gas's_pressure_in_bar_that_half_fills_the_lowest_site": {"25 °C": {"r²SCAN": -72.0, "PBEsol": -70.5, "RPBE": -51.0, "spread": 21.0}, "100 °C": {"r²SCAN": -55.7, "PBEsol": -54.5, "RPBE": -39.0, "spread": 16.8}, "400 °C": {"r²SCAN": -26.9, "PBEsol": -26.2, "RPBE": -17.6, "spread": 9.3}}}, "methods_agree_on_the_sign_of": {"solution_energy": true, "activation_energy_of_permeation": true}, "methods'_spread_as_a_%_of_the_activation_energy_of_diffusion": 8, "by_cell": {"cell 1": {"search": "On the potential, 220 starts, 100 shakes of the lower sites and 260 rough paths gave sites at 151 places over 1 Å apart, and 42 saddles. No saddles were found to join 3 of the paths that were refined, which count by their highest points. Of its 207 minima, 2 weren't used, as the glass there had made a move that, on the potential, also lowers it without the guest. In its further search for the lowest site, 1455 starts had the guest in a host atom's place, and that atom in a hole beside it.", "solution_energy_eV": {"r²SCAN": -2.32, "PBEsol": -2.37, "RPBE": -1.92}, "activation_energy_of_permeation_eV": {"r²SCAN": 0.65, "PBEsol": 0.54, "RPBE": 1.01}, "activation_energy_of_diffusion_eV": {"r²SCAN": 2.97, "PBEsol": 2.91, "RPBE": 2.93}, "r²SCAN": {"lowest_site": {"neighbours_Å": "Ta 1.98, Ta 2.01, Ta 2.10, Ta 2.16", "charge_e": -1.63, "cell's_moment_μB": {"with_the_guest": 0.0, "glass_alone": 0.0}, "wavenumbers_per_cm": "442, 512, 742", "partial_volume_Å³": 12.4, "estimated_change_at_a_relaxed_volume_eV": -0.11, "host's_largest_move_Å": "N 2.75", "without_the_guest": "the glass relaxes to another state, at +0.24 eV on the searches' settings", "atoms_near": "Ta 0.68 -0.25 1.84; Ta 0.31 1.48 -1.33; Ta -0.34 -2.03 -0.45; Ta -2.04 0.35 0.61; O 1.20 -1.54 -1.85; O -0.64 0.18 -2.64; N -1.19 -0.09 2.60; N -2.47 -1.18 -0.88; O 2.32 1.32 -1.18"}, "highest_saddle": {"neighbours_Å": "Ta 1.95, Ta 1.96, Ta 2.02, Ta 2.15", "charge_e": -1.54, "cell's_moment_μB": {"with_the_guest": 0.0, "glass_alone": 0.0}, "wavenumbers_per_cm": "411, 656, 803", "partial_volume_Å³": 9.8, "estimated_change_at_a_relaxed_volume_eV": -0.08, "host's_largest_move_Å": "Ta 0.24", "without_the_guest": "the glass relaxes back", "atoms_near": "Ta -0.29 -1.21 1.50; Ta 0.90 -0.77 -1.56; Ta 0.80 1.84 0.23; Ta -2.06 0.60 0.08; N -0.82 1.09 1.81; N -1.63 -0.53 -1.79; N 2.38 0.87 -0.82; Ta 2.79 -0.60 0.97; Ta -1.76 -2.45 -1.04; N 1.34 -1.00 2.71; Ta -1.26 1.39 -2.64; N -1.32 -2.93 0.97"}, "total_energies_over_the_lowest_site's_on_the_searches'_settings_eV": {"an_even_sample_of_the_places": [["4 Ta", 1.53], ["5 Ta", 1.86], ["1 N, 4 Ta", 2.59], ["5 Ta", 3.28], ["1 O, 3 Ta", 4.21], ["1 N, 4 Ta", 4.83], ["1 N, 4 Ta", 5.03], ["1 N, 4 Ta", 4.89], ["1 N, 4 Ta", 5.62], ["1 O, 2 Ta", 5.84]], "one_period_of_the_chain": [{"from": "5 Ta", "site_eV": 2.85, "jump_Å": 1.5, "through": "4 Ta", "converged_saddle_eV": 3.01}, {"from": "4 Ta", "site_eV": 2.7, "jump_Å": 1.5, "through": "4 Ta", "top_eV": 3.03}, {"from": "5 Ta", "site_eV": 2.07, "jump_Å": 2.3, "through": "4 Ta", "top_eV": 2.84}, {"from": "4 Ta", "site_eV": 1.53, "jump_Å": 1.6, "through": "4 Ta", "top_eV": 1.45}, {"from": "5 Ta", "site_eV": 0.89, "jump_Å": 1.9, "through": "5 Ta", "top_eV": 2.07}, {"from": "5 Ta", "site_eV": 1.78, "jump_Å": 1.7, "through": "3 Ta", "top_eV": 2.27}, {"from": "5 Ta", "site_eV": 1.98, "jump_Å": 1.6, "through": "4 Ta", "top_eV": 2.88}, {"from": "4 Ta", "site_eV": 2.58, "jump_Å": 1.3, "through": "3 Ta", "top_eV": 2.98}, {"from": "4 Ta", "site_eV": 2.21, "jump_Å": 0.3, "through": "4 Ta", "top_eV": 2.64}, {"from": "4 Ta", "site_eV": 1.69, "jump_Å": 0.1, "saddle": "none on the potential"}, {"from": "4 Ta", "site_eV": 1.19, "jump_Å": 1.6, "through": "4 Ta", "top_eV": 1.63}, {"from": "4 Ta", "site_eV": 0.92, "jump_Å": 1.8, "through": "3 Ta", "top_eV": 1.6}, {"from": "4 Ta", "site_eV": 0.41, "jump_Å": 0.0, "through": "4 Ta", "top_eV": 1.26}, {"from": "4 Ta", "site_eV": 1.09, "jump_Å": 0.1, "through": "4 Ta", "top_eV": 0.7}, {"from": "4 Ta", "site_eV": 0.21, "jump_Å": 1.4, "through": "3 Ta", "top_eV": 2.62}, {"from": "4 Ta", "site_eV": 2.71, "jump_Å": 0.6, "through": "4 Ta", "top_eV": 3.01}, {"from": "4 Ta", "site_eV": 2.82, "jump_Å": 0.6, "through": "4 Ta", "top_eV": 2.94}, {"from": "5 Ta", "site_eV": 1.86, "jump_Å": 3.6, "through": "5 Ta", "top_eV": 3.01}, {"from": "4 Ta", "site_eV": 1.23, "jump_Å": 1.8, "through": "5 Ta", "top_eV": 2.16}, {"from": "5 Ta", "site_eV": 1.6, "jump_Å": 1.4, "through": "4 Ta", "top_eV": 2.01}, {"from": "6 Ta", "site_eV": 1.54, "jump_Å": 1.2, "saddle": "none on the potential"}]}}}, "cell 2": {"search": "On the potential, 220 starts, 100 shakes of the lower sites and 386 rough paths gave sites at 139 places over 1 Å apart, and 26 saddles. No saddles were found to join 4 of the paths that were refined, which count by their highest points. In its further search for the lowest site, 1422 starts had the guest in a host atom's place, and that atom in a hole beside it.", "solution_energy_eV": {"r²SCAN": -2.59, "PBEsol": -2.56, "RPBE": -1.79}, "activation_energy_of_permeation_eV": {"r²SCAN": 0.13, "PBEsol": -0.17, "RPBE": 0.54}, "activation_energy_of_diffusion_eV": {"r²SCAN": 2.72, "PBEsol": 2.39, "RPBE": 2.33}, "r²SCAN": {"lowest_site": {"neighbours_Å": "Ta 2.06, Ta 2.11, Ta 2.14, Ta 2.20", "charge_e": -1.62, "cell's_moment_μB": {"with_the_guest": 0.0, "glass_alone": 0.0}, "wavenumbers_per_cm": "327, 447, 600", "partial_volume_Å³": 1.2, "estimated_change_at_a_relaxed_volume_eV": 0.0, "host's_largest_move_Å": "O 2.65", "without_the_guest": "the glass relaxes to another state, at +0.99 eV on the searches' settings", "atoms_near": "Ta 0.72 -0.40 1.88; Ta -1.20 -0.91 -1.47; Ta 1.57 -1.29 -0.69; Ta -1.12 1.89 -0.08; O -2.13 0.91 -1.41; O 2.31 0.58 -1.47; O 2.14 1.18 1.76; N 0.09 2.70 -1.41; O -2.46 1.31 1.35; O -0.34 1.27 2.84"}, "highest_saddle": {"neighbours_Å": "Ta 2.01, Ta 2.02, Ta 2.10", "charge_e": -1.49, "cell's_moment_μB": {"with_the_guest": 0.0, "glass_alone": 0.0}, "wavenumbers_per_cm": "265, 536, 661", "partial_volume_Å³": 2.4, "estimated_change_at_a_relaxed_volume_eV": -0.01, "host's_largest_move_Å": "N 0.66", "without_the_guest": "the glass relaxes back", "atoms_near": "Ta -1.22 1.15 1.10; Ta 0.01 -1.45 1.41; Ta 1.82 0.91 0.51; N -2.04 -0.87 0.79; O 1.18 1.47 -1.52; O -1.32 2.36 -0.33; Ta 0.32 -2.40 -1.54; Ta -0.02 0.38 -2.86; O 0.77 2.64 1.30; Ta -2.72 -0.77 -1.22; N -0.51 -3.19 0.29; Ta 2.76 -1.77 0.40"}, "total_energies_over_the_lowest_site's_on_the_searches'_settings_eV": {"an_even_sample_of_the_places": [["3 Ta", 0.75], ["5 Ta", 1.5], ["4 Ta", 1.44], ["5 Ta", 2.43], ["1 N, 4 Ta", 3.62], ["1 N, 4 Ta", 3.73], ["1 O, 3 Ta", 4.94], ["1 N, 4 Ta", 5.17], ["1 O, 5 Ta", 5.71], ["1 N, 4 Ta", 6.1]], "one_period_of_the_chain": [{"from": "4 Ta", "site_eV": 1.14, "jump_Å": 2.7, "through": "3 Ta", "converged_saddle_eV": 2.56}, {"from": "5 Ta", "site_eV": 1.91, "jump_Å": 0.4, "through": "5 Ta", "top_eV": 1.89}, {"from": "4 Ta", "site_eV": 1.56, "jump_Å": 3.7, "through": "3 Ta", "rough_path's_top_eV": 2.34}, {"from": "3 Ta", "site_eV": 0.75, "jump_Å": 2.7, "through": "3 Ta", "rough_path's_top_eV": 2.22}, {"from": "5 Ta", "site_eV": 1.01, "jump_Å": 2.3, "through": "4 Ta", "top_eV": 1.94}, {"from": "5 Ta", "site_eV": 0.91, "jump_Å": 2.6, "through": "3 Ta", "converged_saddle_eV": 2.44}, {"from": "5 Ta", "site_eV": 2.08, "jump_Å": 0.2, "saddle": "none on the potential"}, {"from": "5 Ta", "site_eV": 2.39, "jump_Å": 0.3, "through": "5 Ta", "top_eV": 2.48}, {"from": "5 Ta", "site_eV": 1.69, "jump_Å": 1.1, "through": "4 Ta", "top_eV": 2.16}, {"from": "5 Ta", "site_eV": 1.58, "jump_Å": 2.3, "through": "2 Ta", "top_eV": 2.81}, {"from": "3 Ta", "site_eV": 1.8, "jump_Å": 0.8, "through": "3 Ta", "top_eV": 1.86}, {"from": "4 Ta", "site_eV": 1.25, "jump_Å": 0.0, "through": "4 Ta", "top_eV": 2.1}]}}}, "cell 3": {"search": "On the potential, 220 starts, 100 shakes of the lower sites and 308 rough paths gave sites at 154 places over 1 Å apart, and 40 saddles. No saddles were found to join 5 of the paths that were refined, which count by their highest points. In its further search for the lowest site, 1436 starts had the guest in a host atom's place, and that atom in a hole beside it.", "solution_energy_eV": {"r²SCAN": -2.27, "PBEsol": -2.11, "RPBE": -1.6}, "activation_energy_of_permeation_eV": {"r²SCAN": 0.11, "PBEsol": 0.0, "RPBE": 0.53}, "activation_energy_of_diffusion_eV": {"r²SCAN": 2.37, "PBEsol": 2.11, "RPBE": 2.13}, "r²SCAN": {"lowest_site": {"neighbours_Å": "Ta 2.12, Ta 2.16, Ta 2.17, Ta 2.23, Ta 2.35", "charge_e": -1.7, "cell's_moment_μB": {"with_the_guest": 0.0, "glass_alone": 0.0}, "wavenumbers_per_cm": "407, 505, 627", "partial_volume_Å³": 5.6, "estimated_change_at_a_relaxed_volume_eV": -0.03, "host's_largest_move_Å": "N 1.89", "without_the_guest": "the glass relaxes to another state, at +0.23 eV on the searches' settings", "atoms_near": "Ta 1.29 0.05 -1.68; Ta 1.62 0.96 1.06; Ta -1.06 1.88 0.16; Ta -1.88 -0.85 -0.83; Ta -0.17 -1.61 1.71; O -2.31 0.40 0.89; O -0.34 -1.36 -2.24; N 2.77 -0.21 -0.16; N -1.04 -2.66 -0.07; O -2.25 1.13 -1.46; O -0.19 0.80 -3.13; O -0.43 2.88 -1.48; N -0.83 2.45 2.09"}, "highest_saddle": {"neighbours_Å": "Ta 1.98, Ta 2.03, Ta 2.08, Ta 2.13", "charge_e": -1.55, "cell's_moment_μB": {"with_the_guest": 0.0, "glass_alone": 0.0}, "wavenumbers_per_cm": "113, 607, 763", "partial_volume_Å³": 7.1, "estimated_change_at_a_relaxed_volume_eV": -0.04, "host's_largest_move_Å": "Ta 0.37", "without_the_guest": "the glass relaxes back", "atoms_near": "Ta -0.17 -1.78 0.86; Ta 1.90 0.34 0.63; Ta -0.72 1.93 0.28; Ta -1.92 -0.33 -0.87; N -0.98 1.40 -1.80; N 1.32 -0.96 2.27; N -1.53 -2.42 -0.50; Ta 0.23 0.67 2.94; Ta 1.66 -0.52 -2.49; Ta -2.46 0.22 1.98; Ta 0.89 2.28 -2.11; O 3.14 -0.27 -1.04; Ta 2.56 -2.19 -0.09"}, "total_energies_over_the_lowest_site's_on_the_searches'_settings_eV": {"an_even_sample_of_the_places": [["6 Ta", 1.11], ["5 Ta", 1.91], ["4 Ta", 2.09], ["4 Ta", 3.09], ["1 N, 4 Ta", 3.75], ["1 N, 3 Ta", 4.3], ["1 N, 4 Ta", 4.51], ["1 O, 3 Ta", 4.54], ["1 N, 5 Ta", 4.79], ["1 O, 1 Ta", 6.15]], "one_period_of_the_chain": [{"from": "5 Ta", "site_eV": 0.57, "jump_Å": 2.3, "through": "4 Ta", "converged_saddle_eV": 2.41}, {"from": "6 Ta", "site_eV": 1.97, "jump_Å": 1.2, "through": "4 Ta", "top_eV": 2.46}, {"from": "4 Ta", "site_eV": 2.04, "jump_Å": 1.9, "through": "4 Ta", "top_eV": 2.46}, {"from": "5 Ta", "site_eV": 1.34, "jump_Å": 1.9, "through": "4 Ta", "top_eV": 2.0}, {"from": "4 Ta", "site_eV": 1.77, "jump_Å": 1.4, "through": "3 Ta", "top_eV": 2.44}, {"from": "4 Ta", "site_eV": 1.9, "jump_Å": 1.3, "through": "4 Ta", "top_eV": 2.57}, {"from": "4 Ta", "site_eV": 1.85, "jump_Å": 0.9, "through": "4 Ta", "top_eV": 2.09}, {"from": "4 Ta", "site_eV": 2.14, "jump_Å": 1.6, "through": "4 Ta", "rough_path's_top_eV": 2.64}, {"from": "4 Ta", "site_eV": 1.85, "jump_Å": 1.3, "through": "4 Ta", "top_eV": 2.6}, {"from": "5 Ta", "site_eV": 2.26, "jump_Å": 1.5, "through": "3 Ta", "converged_saddle_eV": 2.29}, {"from": "4 Ta", "site_eV": 2.5, "jump_Å": 0.1, "through": "4 Ta", "top_eV": 2.73}, {"from": "5 Ta", "site_eV": 2.42, "jump_Å": 2.0, "through": "3 Ta", "top_eV": 2.71}, {"from": "4 Ta", "site_eV": 0.91, "jump_Å": 0.3, "through": "4 Ta", "top_eV": 1.03}, {"from": "4 Ta", "site_eV": 0.42, "jump_Å": 3.0, "through": "3 Ta", "converged_saddle_eV": 2.33}, {"from": "5 Ta", "site_eV": 1.23, "jump_Å": 0.4, "through": "5 Ta", "top_eV": 1.56}, {"from": "6 Ta", "site_eV": 1.08, "jump_Å": 1.5, "through": "4 Ta", "top_eV": 1.85}]}}}}, "doubts": ["The chain is one on which the added N atom itself travels. Trading places with the host's own N wasn't searched, and may be easier.", "Some of these results are doubtful; see the notes after them."], "notes_on_the_results": {"doubts": ["In cell 1, at the lowest site one of the host's N atoms has moved 2.8 Å, to another place. The search can miss lower sites of that sort, and the way to this one wasn't calculated.", "In cell 2, the guest at another site set off a fall of the glass's own, of 1.23 eV in r²SCAN on the searches' settings, so this cell isn't fully settled. Counted from that lower glass, the site was less deep. That glass's own saddles weren't calculated, so the activation energies are unsure by about as much as the fall.", "In cell 2, at the lowest site one of the host's O atoms has moved 2.6 Å, to another place. The search can miss lower sites of that sort, and the way to this one wasn't calculated.", "In cell 3, at the lowest site one of the host's N atoms has moved 1.9 Å, to another place. The search can miss lower sites of that sort, and the way to this one wasn't calculated."]}, "run_times": ["r²SCAN relaxation of the glass alone, in VASP, 3 runs (112 atoms): 549 to 614 s each on 16 vCPUs (AMD EPYC).", "a map of the guest's sites and hops on the learned potential PET-MAD-S 1.6, 3 runs (113 atoms): 2,571 to 4,464 s each on 32 vCPUs (Intel Xeon).", "r²SCAN single points, relaxations and vibrations at the guest's sites, in VASP, 12 runs (113 atoms): 244 to 4,048 s each on 32 vCPUs (AMD EPYC, Intel Xeon).", "final r²SCAN single point without spin, in VASP, 12 runs (112 to 113 atoms): 786 to 1,429 s each on 32 vCPUs (AMD EPYC, Intel Xeon).", "final r²SCAN single point with spin, in VASP, 3 runs (112 atoms): 1,394 to 2,124 s each on 32 vCPUs (AMD EPYC, Intel Xeon).", "r²SCAN single points with and without spin, in VASP, 9 runs (112 to 113 atoms): 395 to 988 s each on 16 vCPUs (AMD EPYC, Intel Xeon).", "final PBEsol single point without spin, in VASP, 12 runs (112 to 113 atoms): 306 to 510 s each on 32 vCPUs (AMD EPYC, Intel Xeon).", "final RPBE single point without spin, in VASP, 12 runs (112 to 113 atoms): 344 to 524 s each on 32 vCPUs (AMD EPYC, Intel Xeon).", "r²SCAN relaxation of the glass with its guest taken out, in VASP, 29 runs (112 atoms): 418 to 2,960 s each on 16 vCPUs (AMD EPYC, Intel Xeon).", "r²SCAN single points, saddles and vibrations along the guest's chains of hops, in VASP, 3 runs (113 atoms): 4,929 to 15,577 s each on 32 vCPUs (AMD EPYC, Intel Xeon).", "the guest in the host's atoms' places, on the learned potential PET-MAD-S 1.6, 3 runs (113 atoms): 1,881 to 2,530 s each on 32 vCPUs (AMD EPYC, Intel Xeon).", "r²SCAN single points of the guest's gas or crystal, in VASP (2 atoms): 238 s on 16 vCPUs (Intel Xeon).", "PBEsol single points of the guest's gas or crystal, in VASP (2 atoms): 214 s on 16 vCPUs (AMD EPYC).", "RPBE single points of the guest's gas or crystal, in VASP (2 atoms): 328 s on 16 vCPUs (AMD EPYC)."]}